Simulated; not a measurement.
{"formula": "RuBi4", "space_group": "P4/nbm", "property": "electric field gradients and quadrupole couplings", "method": {"name": "r²SCAN+rVV10", "program": "dft", "known_error": "In our tests on 74 crystals, 83 quadrupole couplings of various elements lay typically 10% from the measured ones, and within 25% four times in five, though small ones can be far off."}, "notes": ["The gradients are for atoms at rest. Vzz is the tensor's principal value of largest size. A coupling is the size of eQVzz/h, for the isotope's tabulated quadrupole moment Q (Stone, IAEA, INDC(NDS)-0833, 2021, and for Bi arXiv:2503.19488). The gradients are calculated with harder PAW data than usual, which can change the gradients at elements other than Bi by about a tenth.", "Spin–orbit coupling is left out, which can move the gradients at and beside Bi. In our tests it moved some heavy elements' by next to nothing, and Bi's in Bi₂Se₃ by over half."], "caution": "Some of these results are doubtful; see the notes after them.", "structure": {"origin_choice": 2, "cell": {"a": 6.65, "c": 5.998}, "sites": [["Ru", "2a", 0.25, 0.25, 0], ["Bi", "8m", 0.0776, 0.9224, 0.2452]], "relaxed_in": "r²SCAN+rVV10", "starting_structure": "a calculated one, made by putting other elements into a structure from the Materials Project or the Crystallography Open Database and relaxing it with the learned potential PET-OMat"}, "values": {"sites": {"Ru": {"Vzz_1e21_V_per_m2": -2.48, "asymmetry": 0.0, "isotope": "101Ru", "quadrupole_coupling_size_MHz": 27.5, "highest_NQR_line_MHz": 8.26}, "Bi": {"Vzz_1e21_V_per_m2": -28.2, "asymmetry": 0.54, "Vzz_axis": "at right angles to c", "isotope": "209Bi", "quadrupole_coupling_size_MHz": 287, "highest_NQR_line_MHz": 46.7}}}, "ground_state": {"method": "r²SCAN+rVV10", "program": "dft", "energy_above_hull_meV_per_atom": 77, "magnetic_order": "none"}, "notes_on_the_results": {"notes": ["By Löwdin's projections, Bi's p orbital along the axis of Vzz holds 1.08 electrons, and the two across it 0.99 each on average. These counts move charge from anions to cations, so they compare only between sites with like neighbours, and to about 0.03 electron. In our tests an imbalance of under 0.2 electron followed the gradient poorly.", "At Ru, a coarser mesh of k-points may change the gradient by up to a quarter, or by 0.04 × 10²¹ V/m² where it is small."]}, "run_times": {"this_property": ["r²SCAN+rVV10 single point with electric field gradients, 2 runs (10 atoms, 800 eV cutoff): 33 s (686 k-points) and 57 s (1,458 k-points) on 16 vCPUs (AMD EPYC).", "r²SCAN+rVV10 single point (10 atoms, 320 k-points): 31 s on 4 vCPUs (AMD EPYC).", "Together these used 26 vCPU-minutes."]}}